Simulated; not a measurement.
{"formula": "LaSc3", "space_group": "Imm2", "property": "electric field gradients and quadrupole couplings", "method": {"name": "r²SCAN", "program": "dft", "known_error": "In our tests on 74 crystals, none a known magnet or with a U, 83 quadrupole couplings lay typically 10% from the measured ones, but small ones can be far off, and in four salts with nearly degenerate d orbitals Fe's Mössbauer splittings were mostly 1.6 to 3 times too large."}, "notes": ["The gradients are for atoms at rest. Vzz is the tensor's principal value of largest size. A coupling is the size of eQVzz/h, for the isotope's tabulated quadrupole moment Q (Stone, IAEA, INDC(NDS)-0833, 2021). A site's number counts its element's sites in the structure's order.", "The gradients are those of the magnetic state, whose order, uneven filling of the orbitals or slight distortion can give a site a gradient or an asymmetry that the structure's symmetry forbids. Where it makes a site's atoms differ, the largest is given. An NQR line leaves out the hyperfine field of that order, which would split it."], "caution": "Some of these results are doubtful; see the notes after them.", "structure": {"cell": {"a": 3.51, "b": 10.771, "c": 5.854}, "sites": [["La", "2a", 0, 0, 0], ["Sc", "2b", 0, 0.5, 0.017], ["Sc", "4d", 0, 0.2398, 0.3655]], "relaxed_in": "r²SCAN", "starting_structure": "a calculated one from the Alexandria database"}, "values": {"sites": {"La": {"Vzz_1e21_V_per_m2": -6.93, "asymmetry": 0.94, "isotope": "139La", "quadrupole_coupling_size_MHz": 34.5, "highest_NQR_line_MHz": 6.7}, "Sc1": {"Vzz_1e21_V_per_m2": 1.65, "asymmetry": 0.91, "Vzz_axis": "along c", "isotope": "45Sc", "quadrupole_coupling_size_MHz": 8.78, "highest_NQR_line_MHz": 1.71}, "Sc2": {"Vzz_1e21_V_per_m2": 2.94, "asymmetry": 0.31, "Vzz_axis": "at 54° to its shortest bond (to Sc)", "isotope": "45Sc", "quadrupole_coupling_size_MHz": 15.6, "highest_NQR_line_MHz": 3.32}}}, "ground_state": {"method": "r²SCAN", "program": "dft", "energy_above_hull_meV_per_atom": 98, "magnetic_order": "ferromagnetic", "kind_of_order_is_decided_in_this_method": false}, "notes_on_the_results": {"notes": ["At La, a coarser mesh of k-points may change the gradient by up to a quarter, or by 0.04 × 10²¹ V/m² where it is small.", "Where the asymmetry is near 1, Vzz's sign and axis say little.", "The remaining notes are on the crystal's structure and ground state.", "The magnetic order is undecided, since the lowest states are too close to rank with confidence. DFT often gives a metal weak moments that the real one lacks, so this one's may not be real."]}, "run_times": {"this_property": ["r²SCAN single point with electric field gradients, 2 runs (4 atoms, spin-polarised): 41 s (3,645 k-points) and 4.1 min (10,240 k-points) on 16 vCPUs."]}}